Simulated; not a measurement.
{"formula": "HfCoAs", "space_group": "Pnma", "property": "phonon spectrum", "method": {"name": "harmonic phonons by finite displacements in r²SCAN", "program": "The DFT code for the forces and phonopy 4.13 for the interpolation, with our own scripts for the force constants and sums", "known_error": "In our tests on crystals that r²SCAN makes metals without moments, the entropy at 298 K was typically 2% from the measured one and at worst 13% too low (13 crystals), the highest optical frequency at Γ, without any longitudinal shift, typically 4% and at worst 14% (14), and the zone's boundary wasn't tested."}, "notes": ["The force constants are from frozen waves at 9 distinct wavevectors, on a superlattice that is at least 14 Å across.", "The electrons are smeared by 0.15 eV, which weakens any anomaly that comes from the Fermi surface.", "The sums over the modes are given whether or not the crystal survives to each temperature, and leave out anharmonicity, thermal expansion and the electrons' part.", "The k-points can move a metal's low modes far: in our tests a denser mesh raised one by half in one metal, and made a large imaginary one real in another.", "An instability that the Fermi surface causes between the calculated wavevectors could be missed, as could a weak one to a uniform strain.", "The Debye temperature is that of a Debye spectrum with the same mean frequency, and can lie far from the usual one, which rests on the sound waves.", "The dispersion's lines are in the reciprocal axes of the conventional cell, and run from Γ up to the wave that doubles the primitive cell. A point with * is interpolated, which is least sure for the lowest branches, and can make a real mode imaginary.", "Wavevectors q are in the reciprocal axes of the conventional cell.", "The values leave out spin–orbit coupling.", "The remaining notes are on the crystal's structure and ground state.", "A real form can lie above another if it is made at high pressure or temperature. DFT can also misrank two forms, as r²SCAN puts rutile above anatase, and hcp Co above bcc.", "r²SCAN puts the magnetic metals Cr, Fe and Co too low in energy beside many of their compounds, so one that has been made can seem unstable, most of all where that element is among its competing phases."], "caution": "Some of these results are doubtful; see the notes after them.", "values": {"has_imaginary_modes": false, "highest_frequency_cm-1": 286, "optical_frequencies_at_gamma_cm-1": [91, 103, 110, 110, 113, 118, 122, 134, 139, 153, 156, 157, 160, 165, 167, 174, 180, 185, 186, 196, 198, 225, 241, 243, 246, 250, 259, 263, 265, 267, 269, 275, 286], "frequencies_at_zone_boundary_cm-1": {"q = (0, 0, 1/2)": [63, 63, 67, 67, 104, 104, 116, 116, 126, 126, 130, 130, 144, 144, 157, 157, 166, 166, 179, 179, 193, 193, 195, 195, 237, 237, 242, 242, 255, 255, 265, 265, 269, 269, 283, 283], "q = (1/2, 0, 0)": [70, 70, 77, 77, 100, 100, 109, 109, 115, 115, 138, 138, 148, 148, 158, 158, 164, 164, 173, 173, 196, 196, 202, 202, 229, 229, 244, 244, 258, 258, 264, 264, 268, 268, 279, 279], "q = (0, 1/2, 1/2)": [83, 83, 99, 99, 102, 102, 114, 114, 131, 131, 137, 137, 153, 153, 164, 164, 173, 173, 177, 177, 192, 192, 208, 208, 244, 244, 245, 245, 264, 264, 268, 268, 276, 276, 283, 283], "q = (1/2, 0, 1/2)": [83, 83, 88, 88, 90, 90, 99, 99, 126, 126, 140, 140, 152, 152, 160, 160, 160, 160, 178, 178, 183, 183, 200, 200, 238, 238, 239, 239, 260, 260, 265, 265, 269, 269, 279, 279], "q = (0, 1/2, 0)": [84, 84, 85, 85, 113, 113, 117, 117, 118, 118, 140, 140, 159, 159, 163, 163, 173, 173, 180, 180, 194, 194, 203, 203, 239, 239, 245, 245, 267, 267, 271, 271, 273, 273, 284, 284], "q = (1/2, 1/2, 1/2)": [88, 88, 88, 88, 118, 118, 118, 118, 129, 129, 129, 129, 151, 151, 151, 151, 177, 177, 177, 177, 202, 202, 202, 202, 245, 245, 245, 245, 266, 266, 266, 266, 280, 280, 280, 280], "q = (1/2, 1/2, 0)": [90, 90, 90, 90, 115, 115, 115, 115, 127, 127, 127, 127, 158, 158, 158, 158, 174, 174, 174, 174, 200, 200, 200, 200, 246, 246, 246, 246, 264, 264, 264, 264, 280, 280, 280, 280]}, "dispersion_cm-1": {"(ζ, 0, 0)": {"ζ = 0": [0, 0, 0, 91, 103, 110, 110, 113, 118, 122, 134, 139, 153, 156, 157, 160, 165, 167, 174, 180, 185, 186, 196, 198, 225, 241, 243, 246, 250, 259, 263, 265, 267, 269, 275, 286], "ζ = 1/4*": [39, 41, 64, 91, 96, 101, 105, 108, 123, 125, 130, 142, 154, 154, 155, 161, 162, 164, 173, 177, 190, 192, 199, 201, 227, 234, 245, 245, 253, 259, 264, 266, 266, 269, 276, 283], "ζ = 1/2": [70, 70, 77, 77, 100, 100, 109, 109, 115, 115, 138, 138, 148, 148, 158, 158, 164, 164, 173, 173, 196, 196, 202, 202, 229, 229, 244, 244, 258, 258, 264, 264, 268, 268, 279, 279]}, "(0, ζ, 0)": {"ζ = 0": [0, 0, 0, 91, 103, 110, 110, 113, 118, 122, 134, 139, 153, 156, 157, 160, 165, 167, 174, 180, 185, 186, 196, 198, 225, 241, 243, 246, 250, 259, 263, 265, 267, 269, 275, 286], "ζ = 1/4*": [61, 69, 89, 99, 101, 101, 107, 109, 123, 127, 133, 135, 151, 159, 166, 169, 169, 170, 180, 183, 185, 188, 190, 199, 231, 239, 242, 251, 255, 258, 259, 271, 279, 280, 282, 282], "ζ = 1/2": [84, 84, 85, 85, 113, 113, 117, 117, 118, 118, 140, 140, 159, 159, 163, 163, 173, 173, 180, 180, 194, 194, 203, 203, 239, 239, 245, 245, 267, 267, 271, 271, 273, 273, 284, 284]}, "(0, 0, ζ)": {"ζ = 0": [0, 0, 0, 91, 103, 110, 110, 113, 118, 122, 134, 139, 153, 156, 157, 160, 165, 167, 174, 180, 185, 186, 196, 198, 225, 241, 243, 246, 250, 259, 263, 265, 267, 269, 275, 286], "ζ = 1/4*": [33, 35, 59, 83, 96, 108, 112, 115, 118, 127, 132, 139, 148, 152, 154, 161, 163, 166, 179, 180, 185, 192, 195, 196, 232, 240, 240, 245, 252, 258, 265, 266, 267, 268, 278, 285], "ζ = 1/2": [63, 63, 67, 67, 104, 104, 116, 116, 126, 126, 130, 130, 144, 144, 157, 157, 166, 166, 179, 179, 193, 193, 195, 195, 237, 237, 242, 242, 255, 255, 265, 265, 269, 269, 283, 283]}}, "density_of_states": {"bin_width_cm-1": 20, "percent_of_modes": [0, 0, 1, 3, 9, 10, 10, 8, 13, 11, 2, 5, 10, 13, 5]}, "mean_frequency_cm-1": 181, "mean_frequency_by_element_cm-1": {"Hf": 129, "Co": 193, "As": 220}, "debye_temperature_of_the_mean_frequency_K": 347, "widest_gap_cm-1": 17, "branch_groups": [{"branches": 24, "range_cm-1": [0, 208], "kinetic_energy_percent": {"Hf": 46, "Co": 37, "As": 16}}, {"branches": 12, "range_cm-1": [225, 286], "kinetic_energy_percent": {"As": 68, "Co": 25}}], "zero_point_energy_meV_per_atom": 33.6, "vibrational_free_energy_meV_per_atom": {"50 K": 33, "100 K": 30, "200 K": 14, "298 K": -14, "600 K": -140, "1000 K": -368}, "vibrational_entropy_J_per_K_mol_atoms": {"50 K": 2.3, "100 K": 9.4, "200 K": 22.2, "298 K": 31.2, "600 K": 48.0, "1000 K": 60.6}, "isochoric_heat_capacity_J_per_K_mol_atoms": {"50 K": 5.8, "100 K": 14.8, "200 K": 21.4, "298 K": 23.3, "600 K": 24.5, "1000 K": 24.8}, "isochoric_specific_heat_at_298_K_J_per_g_K": 0.223, "mean_on_site_force_constant_N_per_m": {"Hf": 200, "Co": 137, "As": 232}, "rms_displacement_along_one_axis_at_298_K_Å": {"Hf": 0.06, "Co": 0.069, "As": 0.061}, "rms_displacement_along_one_axis_at_0_K_Å": {"Hf": 0.029, "Co": 0.04, "As": 0.035}, "rms_displacement_by_axis_at_298_K_Å": {"Hf": {"a": 0.058, "b": 0.064, "c": 0.059}, "Co": {"a": 0.07, "b": 0.068, "c": 0.068}, "As": {"a": 0.06, "b": 0.058, "c": 0.066}}}, "structure": {"cell": {"a": 6.431, "b": 3.797, "c": 7.195}, "sites": [["Hf", "4c", 0.0193, 0.25, 0.1875], ["Co", "4c", 0.1377, 0.25, 0.5637], ["As", "4c", 0.2683, 0.25, 0.8849]], "relaxed_in": "r²SCAN", "starting_structure": "a calculated one from the Materials Project"}, "ground_state": {"method": "r²SCAN", "program": "dft", "energy_above_hull_meV_per_atom": 46, "magnetic_order": "none"}, "notes_on_the_results": {"notes": ["The zone's boundary is listed only where a wave doubles the cell. The softest mode there has 62% of its kinetic energy on Hf, 23% on As and 15% on Co, and moves the atoms mostly along b.", "It's calculated as a metal, without LO–TO splitting, so if the real crystal has a gap, the top of each band of modes may be too low.", "The remaining notes are on the crystal's structure and ground state.", "The crystal lies 46 meV per atom above another structure of this formula, one from Alexandria in space group F-43m.", "The ground state's bands, in r²SCAN, touch or overlap only slightly, and that functional can close a real gap."]}, "run_times": {"this_property": ["r²SCAN single point (12 atoms, 512 k-points): 59 s on 4 vCPUs (AMD EPYC).", "r²SCAN single point, 68 runs: from 35 s (12 atoms, 512 k-points) to 11 min (48 atoms, 128 k-points) on 16 vCPUs, summing to 3.9 h.", "phonopy, phonon spectrum and thermal properties from given force constants (12 atoms): 2 s on 4 vCPUs (AMD EPYC).", "phonopy, phonon density of states from given force constants (12 atoms): 2 s on 4 vCPUs (AMD EPYC).", "phonopy, phonon dispersion from given force constants (12 atoms): 1 s on 4 vCPUs (AMD EPYC).", "Together these used 63 vCPU-hours."]}}